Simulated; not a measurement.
{"material": "amorphous Al₂Sr₂O₅ on 4H-SiC", "family": "amorphous insulators on GaN and silicon carbide", "design": {"channel": "4H-SiC", "host": "Sr", "guest": "Al", "share": 0.5, "nitrogen": 0}, "what": "one periodic stack of amorphous Al₂Sr₂O₅ and 4H-SiC(0001), with two interfaces", "formula": "Al24Sr24C120H24O72Si120", "method": "Quenched from the melt with the learned potential PET-MAD, and partly relaxed in r²SCAN with the channel's inner planes held. The barriers use this stack's line-up, HSE06 edges for the channel, and dielectric-dependent PBE0 edges for the vibrating glass. The channel is two mirrored halves, whose backs are capped with hydrogen and face each other across a gap.", "check_against_measurements": {"summary": "Barriers for holes were compared with 18 photoemission values from three groups, mostly of simple oxides on GaN. A change of insulator within one group's values was 0.63 eV off, against 1.03 eV for predicting no change, but among the metal oxides alone it was hardly better than predicting no change. Barriers for electrons failed the same check (1.6 eV off, no better than no change), and oxynitrides, the interface's own dipole and the other properties are unchecked.", "properties": {"barrier for holes": {"bar": "missed, with an error in a change of 0.63 eV, where 0.5 was allowed and predicting no change gives 1.03", "least_change_taken_as_resolved": "0.65 eV"}}, "failed": {"barrier for electrons": "an error in a change of 1.63 eV, against a bar of 0.50 and 1.60 for predicting no change"}}, "known_limit": "Against 12 measured cases on GaN and SiC, ten of this method's conduction edges were within about 0.8 eV, as often high as low. MgO's was about 3 eV too low, and that of an oxide of Al and Ti 1.5 eV too high. So a change in the barrier for electrons between insulators was no better than predicting none.", "caveats": ["By our own rule, a cell is partly crystallised if its cations' strongest Bragg peak is over half a perfect crystal's. Glassy ones have 0.15 to 0.4 of it, and some lie between.", "The hybrid's gaps of these glasses can miss those of real films by about 2 eV either way. Silica's is 9.9 eV against a measured 8.9 (Afanas'ev and Stesmans, 2000), and MgO's barriers on GaN are 2.3 eV for holes and 0.1 for electrons, against a measured 1.2 and 2.8 (Supardan and colleagues, 2019)."], "against_photoemission": "This very pair wasn't compared. In the check's Al₂O₃ on 4H-SiC, the insulator's conduction edge over the channel's valence edge is 0.82 eV below one group's measured value, and the barrier for holes is 0.71 eV above one group's measured value. In the check's Al₂Hf₂O₇ on 4H-SiC, the insulator's conduction edge over the channel's valence edge is 0.24 eV below one group's measured value, and the barrier for holes is 1.01 eV above one group's measured value. This design may miss by another amount.", "quench_ps": 13.8, "partly_crystallised": false, "strongest_bragg_peak_of_the_cations": 0.226, "barriers_ev": {"electrons": -0.074, "holes": 3.083}, "r2scan_gap_at_one_k_point_ev": 1.715, "largest_force_left_ev_angstrom": 0.057, "structure_from_learned_potential": {"lattice_angstrom": [[9.228, 5.328, 0.0], [-9.228, 5.328, 0.0], [0.0, 0.0, 49.66]], "sites_fractional": [["Si", 0.0002, 0.5064, 0.5532], ["Si", 0.1684, 0.8355, 0.5508], ["Si", 0.9974, 0.9947, 0.5549], ["Si", 0.1646, 0.334, 0.5548], ["Si", 0.3344, 0.674, 0.5516], ["Si", 0.3399, 0.1697, 0.5533], ["Si", 0.4975, 0.4996, 0.5511], ["Si", 0.6669, 0.8372, 0.5492], ["Si", 0.5016, 0.9993, 0.55], ["Si", 0.6653, 0.3304, 0.5524], ["Si", 0.8298, 0.663, 0.5504], ["Si", 0.831, 0.1614, 0.5528], ["C", 0.1667, 0.6683, 0.5387], ["C", 0.3351, 0.0026, 0.5388], ["C", 0.1674, 0.1662, 0.5419], ["C", 0.3307, 0.5015, 0.5404], ["C", 0.4999, 0.8345, 0.5376], ["C", 0.5011, 0.3352, 0.5392], ["C", 0.6645, 0.6664, 0.5382], ["C", 0.837, 0.0003, 0.5389], ["C", 0.6672, 0.1662, 0.5389], ["C", 0.8311, 0.4976, 0.5393], ["C", 0.9987, 0.8314, 0.5396], ["C", 0.9992, 0.3349, 0.5411], ["Si", 0.1664, 0.6665, 0.5011], ["Si", 0.3335, 0.0009, 0.501], ["Si", 0.1665, 0.1665, 0.5025], ["Si", 0.3321, 0.4998, 0.5017], ["Si", 0.4997, 0.8335, 0.5003], ["Si", 0.5, 0.3334, 0.5012], ["Si", 0.6662, 0.6663, 0.5006], ["Si", 0.8349, 0.0006, 0.5012], ["Si", 0.667, 0.1668, 0.5011], ["Si", 0.8329, 0.4991, 0.5012], ["Si", 0.9997, 0.8335, 0.5014], ["Si", 0.0, 0.3337, 0.5022], ["C", 0.1667, 0.5, 0.4886], ["C", 0.3333, 0.8333, 0.4886], ["C", 0.1667, 1.0, 0.4886], ["C", 0.3333, 0.3333, 0.4886], ["C", 0.5, 0.6667, 0.4886], ["C", 0.5, 0.1667, 0.4886], ["C", 0.6667, 0.5, 0.4886], ["C", 0.8333, 0.8333, 0.4886], ["C", 0.6667, 1.0, 0.4886], ["C", 0.8333, 0.3333, 0.4886], ["C", 0.0, 0.6667, 0.4886], ["C", 0.0, 0.1667, 0.4886], ["Si", 0.1667, 0.5, 0.4504], ["Si", 0.3333, 0.8333, 0.4504], ["Si", 0.1667, 1.0, 0.4504], ["Si", 0.3333, 0.3333, 0.4504], ["Si", 0.5, 0.6667, 0.4504], ["Si", 0.5, 0.1667, 0.4504], ["Si", 0.6667, 0.5, 0.4504], ["Si", 0.8333, 0.8333, 0.4504], ["Si", 0.6667, 1.0, 0.4504], ["Si", 0.8333, 0.3333, 0.4504], ["Si", 0.0, 0.6667, 0.4504], ["Si", 0.0, 0.1667, 0.4504], ["C", 0.1667, 0.6667, 0.4377], ["C", 0.3333, 0.0, 0.4377], ["C", 0.1667, 0.1667, 0.4377], ["C", 0.3333, 0.5, 0.4377], ["C", 0.5, 0.8333, 0.4377], ["C", 0.5, 0.3333, 0.4377], ["C", 0.6667, 0.6667, 0.4377], ["C", 0.8333, 0.0, 0.4377], ["C", 0.6667, 0.1667, 0.4377], ["C", 0.8333, 0.5, 0.4377], ["C", 0.0, 0.8333, 0.4377], ["C", 0.0, 0.3333, 0.4377], ["Si", 0.1667, 0.6667, 0.3997], ["Si", 0.3333, 0.0, 0.3997], ["Si", 0.1667, 0.1667, 0.3997], ["Si", 0.3333, 0.5, 0.3997], ["Si", 0.5, 0.8333, 0.3997], ["Si", 0.5, 0.3333, 0.3997], ["Si", 0.6667, 0.6667, 0.3997], ["Si", 0.8333, 0.0, 0.3997], ["Si", 0.6667, 0.1667, 0.3997], ["Si", 0.8333, 0.5, 0.3997], ["Si", 0.0, 0.8333, 0.3997], ["Si", 0.0, 0.3333, 0.3997], ["C", 1.0, 0.5, 0.3872], ["C", 0.1667, 0.8333, 0.3872], ["C", 0.0, 0.0, 0.3872], ["C", 0.1667, 0.3333, 0.3872], ["C", 0.3333, 0.6667, 0.3872], ["C", 0.3333, 0.1667, 0.3872], ["C", 0.5, 0.5, 0.3872], ["C", 0.6667, 0.8333, 0.3872], ["C", 0.5, 1.0, 0.3872], ["C", 0.6667, 0.3333, 0.3872], ["C", 0.8333, 0.6667, 0.3872], ["C", 0.8333, 0.1667, 0.3872], ["Si", 1.0, 0.5, 0.349], ["Si", 0.1667, 0.8333, 0.349], ["Si", 0.0, 0.0, 0.349], ["Si", 0.1667, 0.3333, 0.349], ["Si", 0.3333, 0.6667, 0.349], ["Si", 0.3333, 0.1667, 0.349], ["Si", 0.5, 0.5, 0.349], ["Si", 0.6667, 0.8333, 0.349], ["Si", 0.5, 1.0, 0.349], ["Si", 0.6667, 0.3333, 0.349], ["Si", 0.8333, 0.6667, 0.349], ["Si", 0.8333, 0.1667, 0.349], ["C", 0.1667, 0.6667, 0.3363], ["C", 0.3333, 0.0, 0.3363], ["C", 0.1667, 0.1667, 0.3363], ["C", 0.3333, 0.5, 0.3363], ["C", 0.5, 0.8333, 0.3363], ["C", 0.5, 0.3333, 0.3363], ["C", 0.6667, 0.6667, 0.3363], ["C", 0.8333, 0.0, 0.3363], ["C", 0.6667, 0.1667, 0.3363], ["C", 0.8333, 0.5, 0.3363], ["C", 0.0, 0.8333, 0.3363], ["C", 0.0, 0.3333, 0.3363], ["H", 0.1667, 0.6667, 0.3148], ["H", 0.3333, 0.0, 0.3148], ["H", 0.1667, 0.1667, 0.3148], ["H", 0.3333, 0.5, 0.3148], ["H", 0.5, 0.8333, 0.3148], ["H", 0.5, 0.3333, 0.3148], ["H", 0.6667, 0.6667, 0.3148], ["H", 0.8333, 0.0, 0.3148], ["H", 0.6667, 0.1667, 0.3148], ["H", 0.8333, 0.5, 0.3148], ["H", 0.0, 0.8333, 0.3148], ["H", 0.0, 0.3333, 0.3148], ["Si", 0.0001, 0.5054, 0.9993], ["Si", 0.1671, 0.8416, 0.0012], ["Si", 0.9999, 0.0093, 0.9985], ["Si", 0.1707, 0.3383, 0.0008], ["Si", 0.3332, 0.6716, 0.9993], ["Si", 0.3335, 0.1737, 0.9999], ["Si", 0.5031, 0.5052, 0.0006], ["Si", 0.667, 0.8367, 0.0011], ["Si", 0.4993, 0.004, 0.0024], ["Si", 0.667, 0.3358, 0.9979], ["Si", 0.8364, 0.6754, 0.997], ["Si", 0.8313, 0.1692, 0.0006], ["C", 0.1667, 0.6709, 0.0125], ["C", 0.3337, 0.0073, 0.0129], ["C", 0.1678, 0.1716, 0.0131], ["C", 0.3355, 0.5065, 0.0127], ["C", 0.4985, 0.8347, 0.0132], ["C", 0.5017, 0.3374, 0.0124], ["C", 0.6691, 0.6709, 0.0121], ["C", 0.8325, 0.0039, 0.013], ["C", 0.6674, 0.1715, 0.0133], ["C", 0.8337, 0.5048, 0.011], ["C", 0.9997, 0.8403, 0.012], ["C", 0.0007, 0.3373, 0.0114], ["Si", 0.1664, 0.667, 0.0506], ["Si", 0.3331, 0.0017, 0.051], ["Si", 0.1669, 0.1671, 0.0508], ["Si", 0.3339, 0.5013, 0.0507], ["Si", 0.4995, 0.8329, 0.051], ["Si", 0.5005, 0.3339, 0.0505], ["Si", 0.6676, 0.6673, 0.0504], ["Si", 0.8333, 0.0005, 0.0508], ["Si", 0.6671, 0.168, 0.0509], ["Si", 0.8333, 0.5011, 0.0498], ["Si", 0.9993, 0.8343, 0.0501], ["Si", 0.9999, 0.3339, 0.0504], ["C", 0.1667, 0.5, 0.0633], ["C", 0.3333, 0.8333, 0.0633], ["C", 0.1667, 1.0, 0.0633], ["C", 0.3333, 0.3333, 0.0633], ["C", 0.5, 0.6667, 0.0633], ["C", 0.5, 0.1667, 0.0633], ["C", 0.6667, 0.5, 0.0633], ["C", 0.8333, 0.8333, 0.0633], ["C", 0.6667, 1.0, 0.0633], ["C", 0.8333, 0.3333, 0.0633], ["C", 0.0, 0.6667, 0.0633], ["C", 0.0, 0.1667, 0.0633], ["Si", 0.1667, 0.5, 0.1014], ["Si", 0.3333, 0.8333, 0.1014], ["Si", 0.1667, 1.0, 0.1014], ["Si", 0.3333, 0.3333, 0.1014], ["Si", 0.5, 0.6667, 0.1014], ["Si", 0.5, 0.1667, 0.1014], ["Si", 0.6667, 0.5, 0.1014], ["Si", 0.8333, 0.8333, 0.1014], ["Si", 0.6667, 1.0, 0.1014], ["Si", 0.8333, 0.3333, 0.1014], ["Si", 0.0, 0.6667, 0.1014], ["Si", 0.0, 0.1667, 0.1014], ["C", 0.1667, 0.6667, 0.1141], ["C", 0.3333, 0.0, 0.1141], ["C", 0.1667, 0.1667, 0.1141], ["C", 0.3333, 0.5, 0.1141], ["C", 0.5, 0.8333, 0.1141], ["C", 0.5, 0.3333, 0.1141], ["C", 0.6667, 0.6667, 0.1141], ["C", 0.8333, 0.0, 0.1141], ["C", 0.6667, 0.1667, 0.1141], ["C", 0.8333, 0.5, 0.1141], ["C", 0.0, 0.8333, 0.1141], ["C", 0.0, 0.3333, 0.1141], ["Si", 0.1667, 0.6667, 0.1521], ["Si", 0.3333, 0.0, 0.1521], ["Si", 0.1667, 0.1667, 0.1521], ["Si", 0.3333, 0.5, 0.1521], ["Si", 0.5, 0.8333, 0.1521], ["Si", 0.5, 0.3333, 0.1521], ["Si", 0.6667, 0.6667, 0.1521], ["Si", 0.8333, 0.0, 0.1521], ["Si", 0.6667, 0.1667, 0.1521], ["Si", 0.8333, 0.5, 0.1521], ["Si", 0.0, 0.8333, 0.1521], ["Si", 0.0, 0.3333, 0.1521], ["C", 1.0, 0.5, 0.1647], ["C", 0.1667, 0.8333, 0.1647], ["C", 0.0, 0.0, 0.1647], ["C", 0.1667, 0.3333, 0.1647], ["C", 0.3333, 0.6667, 0.1647], ["C", 0.3333, 0.1667, 0.1647], ["C", 0.5, 0.5, 0.1647], ["C", 0.6667, 0.8333, 0.1647], ["C", 0.5, 1.0, 0.1647], ["C", 0.6667, 0.3333, 0.1647], ["C", 0.8333, 0.6667, 0.1647], ["C", 0.8333, 0.1667, 0.1647], ["Si", 1.0, 0.5, 0.2028], ["Si", 0.1667, 0.8333, 0.2028], ["Si", 0.0, 0.0, 0.2028], ["Si", 0.1667, 0.3333, 0.2028], ["Si", 0.3333, 0.6667, 0.2028], ["Si", 0.3333, 0.1667, 0.2028], ["Si", 0.5, 0.5, 0.2028], ["Si", 0.6667, 0.8333, 0.2028], ["Si", 0.5, 1.0, 0.2028], ["Si", 0.6667, 0.3333, 0.2028], ["Si", 0.8333, 0.6667, 0.2028], ["Si", 0.8333, 0.1667, 0.2028], ["C", 0.1667, 0.6667, 0.2155], ["C", 0.3333, 0.0, 0.2155], ["C", 0.1667, 0.1667, 0.2155], ["C", 0.3333, 0.5, 0.2155], ["C", 0.5, 0.8333, 0.2155], ["C", 0.5, 0.3333, 0.2155], ["C", 0.6667, 0.6667, 0.2155], ["C", 0.8333, 0.0, 0.2155], ["C", 0.6667, 0.1667, 0.2155], ["C", 0.8333, 0.5, 0.2155], ["C", 0.0, 0.8333, 0.2155], ["C", 0.0, 0.3333, 0.2155], ["H", 0.1667, 0.6667, 0.2371], ["H", 0.3333, 0.0, 0.2371], ["H", 0.1667, 0.1667, 0.2371], ["H", 0.3333, 0.5, 0.2371], ["H", 0.5, 0.8333, 0.2371], ["H", 0.5, 0.3333, 0.2371], ["H", 0.6667, 0.6667, 0.2371], ["H", 0.8333, 0.0, 0.2371], ["H", 0.6667, 0.1667, 0.2371], ["H", 0.8333, 0.5, 0.2371], ["H", 0.0, 0.8333, 0.2371], ["H", 0.0, 0.3333, 0.2371], ["O", 0.9741, 0.8199, 0.8874], ["Al", 0.8457, 0.4672, 0.6852], ["O", 0.0969, 0.7308, 0.769], ["Al", 0.8355, 0.8318, 0.8696], ["O", 0.072, 0.2556, 0.7004], ["O", 0.0038, 0.6079, 0.6691], ["Sr", 0.1128, 0.7064, 0.7194], ["O", 0.2962, 0.691, 0.6865], ["O", 0.9673, 0.151, 0.643], ["O", 0.2032, 0.7863, 0.8653], ["O", 0.1405, 0.4399, 0.654], ["O", 0.321, 0.6746, 0.9654], ["O", 0.3311, 0.6262, 0.7799], ["O", 0.1776, 0.8428, 0.9683], ["Al", 0.0775, 0.3583, 0.8181], ["O", 0.0014, 0.0305, 0.9667], ["O", 0.2729, 0.4592, 0.826], ["Sr", 0.6063, 0.4327, 0.6261], ["O", 0.6595, 0.8288, 0.582], ["Al", 0.0182, 0.8305, 0.7837], ["O", 0.4929, 0.4992, 0.9673], ["O", 0.4122, 0.3306, 0.8598], ["O", 0.0548, 0.8566, 0.8174], ["O", 0.6594, 0.8467, 0.9678], ["O", 0.8159, 0.1581, 0.9671], ["Sr", 0.3578, 0.9377, 0.6686], ["Al", 0.6698, 0.162, 0.6642], ["O", 0.849, 0.4826, 0.7202], ["O", 0.2351, 0.7195, 0.6312], ["Sr", 0.8081, 0.9373, 0.8102], ["O", 0.8178, 0.1397, 0.5848], ["O", 0.656, 0.6856, 0.6286], ["Al", 0.6648, 0.6815, 0.5943], ["Sr", 0.9075, 0.2813, 0.7343], ["O", 0.9057, 0.1442, 0.9009], ["O", 0.3664, 0.005, 0.6236], ["Sr", 0.4526, 0.8478, 0.8606], ["O", 0.2887, 0.2072, 0.8099], ["O", 0.5809, 0.3474, 0.905], ["Al", 0.1678, 0.6144, 0.6606], ["O", 0.2655, 0.9616, 0.7125], ["O", 0.3695, 0.1785, 0.5862], ["O", 0.6211, 0.9804, 0.6666], ["O", 0.6681, 0.0666, 0.7343], ["Sr", 0.744, 0.9627, 0.624], ["O", 0.9918, 0.9771, 0.5875], ["Sr", 0.0025, 0.6192, 0.8331], ["Al", 0.3815, 0.3694, 0.8274], ["Al", 0.726, 0.9999, 0.898], ["O", 0.6918, 0.4609, 0.672], ["O", 0.9973, 0.5287, 0.5856], ["Al", 0.658, 0.0012, 0.9565], ["O", 0.1901, 0.3459, 0.9677], ["O", 0.5066, 0.0013, 0.9698], ["O", 0.9159, 0.5339, 0.8834], ["O", 0.9734, 0.3159, 0.8473], ["O", 0.08, 0.0064, 0.7679], ["O", 0.7568, 0.7295, 0.8409], ["Al", 0.0058, 0.27, 0.6693], ["Sr", 0.3344, 0.5393, 0.6162], ["Sr", 0.9226, 0.3286, 0.6132], ["O", 0.6634, 0.3266, 0.9655], ["Sr", 0.5283, 0.6742, 0.9326], ["Al", 0.7146, 0.6085, 0.8141], ["O", 0.6977, 0.0736, 0.8675], ["Sr", 0.9967, 0.7163, 0.6147], ["Sr", 0.4882, 0.1274, 0.7335], ["O", 0.1683, 0.3404, 0.5881], ["O", 0.4634, 0.5994, 0.7324], ["Sr", 0.6503, 0.5338, 0.7442], ["O", 0.8063, 0.6538, 0.5837], ["O", 0.5413, 0.175, 0.6844], ["Al", 0.1501, 0.6016, 0.7746], ["Al", 0.1622, 0.1801, 0.7847], ["O", 0.2867, 0.118, 0.9025], ["Sr", 0.7028, 0.3433, 0.8627], ["Al", 0.5141, 0.142, 0.6032], ["Al", 0.1682, 0.688, 0.9538], ["O", 0.52, 0.5252, 0.8075], ["O", 0.5078, 0.5156, 0.5847], ["Al", 0.419, 0.6212, 0.8094], ["O", 0.6051, 0.9795, 0.923], ["O", 0.017, 0.5177, 0.9654], ["Al", 0.403, 0.3035, 0.895], ["O", 0.7475, 0.4718, 0.822], ["O", 0.523, 0.7917, 0.8219], ["Sr", 0.1748, 0.1215, 0.7228], ["O", 0.8506, 0.3002, 0.6754], ["O", 0.0525, 0.4847, 0.8], ["O", 0.3513, 0.3993, 0.919], ["O", 0.0213, 0.1985, 0.7993], ["Sr", 0.1794, 0.0223, 0.8529], ["O", 0.8126, 0.7174, 0.7837], ["O", 0.9255, 0.014, 0.8549], ["Sr", 0.5642, 0.8521, 0.7101], ["Al", 0.3071, 0.505, 0.7526], ["Sr", 0.3246, 0.4639, 0.6916], ["Al", 0.341, 0.3474, 0.9527], ["Sr", 0.4778, 0.1335, 0.9335], ["O", 0.6528, 0.3115, 0.5853], ["Al", 0.3254, 0.8473, 0.6027], ["O", 0.1496, 0.5187, 0.743], ["O", 0.4003, 0.3354, 0.6572], ["Sr", 0.1723, 0.1488, 0.6162], ["Sr", 0.0801, 0.9413, 0.9324], ["Sr", 0.7981, 0.5096, 0.9317], ["O", 0.1267, 0.7108, 0.9215], ["Al", 0.5149, 0.3247, 0.6822], ["O", 0.4954, 0.9906, 0.5837], ["O", 0.3424, 0.7036, 0.5843], ["O", 0.6519, 0.2095, 0.6309], ["O", 0.4572, 0.3337, 0.7148], ["Al", 0.8979, 0.1573, 0.8648], ["O", 0.1805, 0.8409, 0.5838], ["O", 0.3337, 0.1887, 0.9662], ["O", 0.2451, 0.3189, 0.759], ["Al", 0.0612, 0.7086, 0.889], ["O", 0.8377, 0.6848, 0.9647], ["O", 0.6997, 0.825, 0.8927], ["Sr", 0.014, 0.3105, 0.9362]]}, "structure_after_r2scan": {"lattice_angstrom": [[9.228, 5.328, 0.0], [-9.228, 5.328, 0.0], [0.0, 0.0, 49.66]], "sites_fractional": [["Si", 0.9993, 0.5028, 0.5529], ["Si", 0.1671, 0.8326, 0.5508], ["Si", 0.9957, 0.9925, 0.5545], ["Si", 0.1639, 0.3309, 0.5546], ["Si", 0.3334, 0.6712, 0.5513], ["Si", 0.3394, 0.1665, 0.5531], ["Si", 0.4973, 0.4963, 0.5509], ["Si", 0.6654, 0.8334, 0.5492], ["Si", 0.5005, 0.9962, 0.5497], ["Si", 0.6643, 0.3277, 0.5524], ["Si", 0.8303, 0.6611, 0.5502], ["Si", 0.829, 0.1584, 0.5524], ["C", 0.1657, 0.6657, 0.5387], ["C", 0.3338, 0.9995, 0.5388], ["C", 0.1668, 0.1638, 0.542], ["C", 0.3305, 0.4991, 0.5406], ["C", 0.4994, 0.8319, 0.5376], ["C", 0.5004, 0.3325, 0.5392], ["C", 0.6645, 0.6637, 0.5383], ["C", 0.8348, 0.9973, 0.5388], ["C", 0.6659, 0.1639, 0.5388], ["C", 0.8305, 0.4953, 0.5394], ["C", 0.9984, 0.8297, 0.5396], ["C", 0.9982, 0.3319, 0.5411], ["Si", 0.1662, 0.6661, 0.501], ["Si", 0.3333, 0.0003, 0.501], ["Si", 0.1665, 0.166, 0.5025], ["Si", 0.3321, 0.4995, 0.5017], ["Si", 0.4997, 0.8332, 0.5003], ["Si", 0.5, 0.333, 0.5012], ["Si", 0.6662, 0.6659, 0.5006], ["Si", 0.8344, 0.9999, 0.5011], ["Si", 0.6667, 0.1664, 0.5011], ["Si", 0.8327, 0.4986, 0.5013], ["Si", 0.9997, 0.833, 0.5013], ["Si", 0.9998, 0.3331, 0.5022], ["C", 0.1667, 0.5, 0.4886], ["C", 0.3333, 0.8333, 0.4886], ["C", 0.1667, 1.0, 0.4886], ["C", 0.3333, 0.3333, 0.4886], ["C", 0.5, 0.6667, 0.4886], ["C", 0.5, 0.1667, 0.4886], ["C", 0.6667, 0.5, 0.4886], ["C", 0.8333, 0.8333, 0.4886], ["C", 0.6667, 1.0, 0.4886], ["C", 0.8333, 0.3333, 0.4886], ["C", 0.0, 0.6667, 0.4886], ["C", 0.0, 0.1667, 0.4886], ["Si", 0.1667, 0.5, 0.4504], ["Si", 0.3333, 0.8333, 0.4504], ["Si", 0.1667, 1.0, 0.4504], ["Si", 0.3333, 0.3333, 0.4504], ["Si", 0.5, 0.6667, 0.4504], ["Si", 0.5, 0.1667, 0.4504], ["Si", 0.6667, 0.5, 0.4504], ["Si", 0.8333, 0.8333, 0.4504], ["Si", 0.6667, 1.0, 0.4504], ["Si", 0.8333, 0.3333, 0.4504], ["Si", 0.0, 0.6667, 0.4504], ["Si", 0.0, 0.1667, 0.4504], ["C", 0.1667, 0.6667, 0.4377], ["C", 0.3333, 0.0, 0.4377], ["C", 0.1667, 0.1667, 0.4377], ["C", 0.3333, 0.5, 0.4377], ["C", 0.5, 0.8333, 0.4377], ["C", 0.5, 0.3333, 0.4377], ["C", 0.6667, 0.6667, 0.4377], ["C", 0.8333, 0.0, 0.4377], ["C", 0.6667, 0.1667, 0.4377], ["C", 0.8333, 0.5, 0.4377], ["C", 0.0, 0.8333, 0.4377], ["C", 0.0, 0.3333, 0.4377], ["Si", 0.1667, 0.6667, 0.3997], ["Si", 0.3333, 0.0, 0.3997], ["Si", 0.1667, 0.1667, 0.3997], ["Si", 0.3333, 0.5, 0.3997], ["Si", 0.5, 0.8333, 0.3997], ["Si", 0.5, 0.3333, 0.3997], ["Si", 0.6667, 0.6667, 0.3997], ["Si", 0.8333, 0.0, 0.3997], ["Si", 0.6667, 0.1667, 0.3997], ["Si", 0.8333, 0.5, 0.3997], ["Si", 0.0, 0.8333, 0.3997], ["Si", 0.0, 0.3333, 0.3997], ["C", 1.0, 0.5, 0.3872], ["C", 0.1667, 0.8333, 0.3872], ["C", 0.0, 0.0, 0.3872], ["C", 0.1667, 0.3333, 0.3872], ["C", 0.3333, 0.6667, 0.3872], ["C", 0.3333, 0.1667, 0.3872], ["C", 0.5, 0.5, 0.3872], ["C", 0.6667, 0.8333, 0.3872], ["C", 0.5, 1.0, 0.3872], ["C", 0.6667, 0.3333, 0.3872], ["C", 0.8333, 0.6667, 0.3872], ["C", 0.8333, 0.1667, 0.3872], ["Si", 1.0, 0.5, 0.349], ["Si", 0.1667, 0.8333, 0.349], ["Si", 0.0, 0.0, 0.349], ["Si", 0.1667, 0.3333, 0.349], ["Si", 0.3333, 0.6667, 0.349], ["Si", 0.3333, 0.1667, 0.349], ["Si", 0.5, 0.5, 0.349], ["Si", 0.6667, 0.8333, 0.349], ["Si", 0.5, 1.0, 0.349], ["Si", 0.6667, 0.3333, 0.349], ["Si", 0.8333, 0.6667, 0.349], ["Si", 0.8333, 0.1667, 0.349], ["C", 0.1667, 0.6667, 0.3363], ["C", 0.3333, 0.0, 0.3363], ["C", 0.1667, 0.1667, 0.3363], ["C", 0.3333, 0.5, 0.3363], ["C", 0.5, 0.8333, 0.3363], ["C", 0.5, 0.3333, 0.3363], ["C", 0.6667, 0.6667, 0.3363], ["C", 0.8333, 0.0, 0.3363], ["C", 0.6667, 0.1667, 0.3363], ["C", 0.8333, 0.5, 0.3363], ["C", 0.0, 0.8333, 0.3363], ["C", 0.0, 0.3333, 0.3363], ["H", 0.1667, 0.6667, 0.3148], ["H", 0.3333, 0.0, 0.3148], ["H", 0.1667, 0.1667, 0.3148], ["H", 0.3333, 0.5, 0.3148], ["H", 0.5, 0.8333, 0.3148], ["H", 0.5, 0.3333, 0.3148], ["H", 0.6667, 0.6667, 0.3148], ["H", 0.8333, 0.0, 0.3148], ["H", 0.6667, 0.1667, 0.3148], ["H", 0.8333, 0.5, 0.3148], ["H", 0.0, 0.8333, 0.3148], ["H", 0.0, 0.3333, 0.3148], ["Si", 0.9996, 0.5007, 0.9993], ["Si", 0.1673, 0.8374, 0.001], ["Si", 0.0002, 0.0063, 0.9984], ["Si", 0.1717, 0.335, 0.0007], ["Si", 0.3341, 0.6679, 0.9999], ["Si", 0.3335, 0.1693, 0.0003], ["Si", 0.5029, 0.5011, 0.0007], ["Si", 0.6672, 0.832, 0.0013], ["Si", 0.4999, 0.9996, 0.0025], ["Si", 0.6655, 0.331, 0.9983], ["Si", 0.8369, 0.6713, 0.997], ["Si", 0.8302, 0.1646, 0.0007], ["C", 0.1665, 0.6673, 0.0125], ["C", 0.334, 0.0031, 0.0128], ["C", 0.1678, 0.1683, 0.013], ["C", 0.3358, 0.5031, 0.0128], ["C", 0.4993, 0.8314, 0.0135], ["C", 0.5013, 0.334, 0.0126], ["C", 0.6694, 0.667, 0.0121], ["C", 0.8327, 0.0003, 0.013], ["C", 0.6671, 0.168, 0.0134], ["C", 0.8334, 0.501, 0.011], ["C", 0.0004, 0.8374, 0.0117], ["C", 0.0008, 0.3334, 0.0112], ["Si", 0.1663, 0.6664, 0.0506], ["Si", 0.3332, 0.001, 0.0509], ["Si", 0.1668, 0.1665, 0.0507], ["Si", 0.334, 0.5008, 0.0508], ["Si", 0.4996, 0.8323, 0.0511], ["Si", 0.5004, 0.3333, 0.0505], ["Si", 0.6676, 0.6665, 0.0504], ["Si", 0.8333, 0.9999, 0.0507], ["Si", 0.667, 0.1673, 0.0509], ["Si", 0.8332, 0.5004, 0.0497], ["Si", 0.9995, 0.8339, 0.05], ["Si", 0.9998, 0.3331, 0.0503], ["C", 0.1667, 0.5, 0.0633], ["C", 0.3333, 0.8333, 0.0633], ["C", 0.1667, 1.0, 0.0633], ["C", 0.3333, 0.3333, 0.0633], ["C", 0.5, 0.6667, 0.0633], ["C", 0.5, 0.1667, 0.0633], ["C", 0.6667, 0.5, 0.0633], ["C", 0.8333, 0.8333, 0.0633], ["C", 0.6667, 1.0, 0.0633], ["C", 0.8333, 0.3333, 0.0633], ["C", 0.0, 0.6667, 0.0633], ["C", 0.0, 0.1667, 0.0633], ["Si", 0.1667, 0.5, 0.1014], ["Si", 0.3333, 0.8333, 0.1014], ["Si", 0.1667, 1.0, 0.1014], ["Si", 0.3333, 0.3333, 0.1014], ["Si", 0.5, 0.6667, 0.1014], ["Si", 0.5, 0.1667, 0.1014], ["Si", 0.6667, 0.5, 0.1014], ["Si", 0.8333, 0.8333, 0.1014], ["Si", 0.6667, 1.0, 0.1014], ["Si", 0.8333, 0.3333, 0.1014], ["Si", 0.0, 0.6667, 0.1014], ["Si", 0.0, 0.1667, 0.1014], ["C", 0.1667, 0.6667, 0.1141], ["C", 0.3333, 0.0, 0.1141], ["C", 0.1667, 0.1667, 0.1141], ["C", 0.3333, 0.5, 0.1141], ["C", 0.5, 0.8333, 0.1141], ["C", 0.5, 0.3333, 0.1141], ["C", 0.6667, 0.6667, 0.1141], ["C", 0.8333, 0.0, 0.1141], ["C", 0.6667, 0.1667, 0.1141], ["C", 0.8333, 0.5, 0.1141], ["C", 0.0, 0.8333, 0.1141], ["C", 0.0, 0.3333, 0.1141], ["Si", 0.1667, 0.6667, 0.1521], ["Si", 0.3333, 0.0, 0.1521], ["Si", 0.1667, 0.1667, 0.1521], ["Si", 0.3333, 0.5, 0.1521], ["Si", 0.5, 0.8333, 0.1521], ["Si", 0.5, 0.3333, 0.1521], ["Si", 0.6667, 0.6667, 0.1521], ["Si", 0.8333, 0.0, 0.1521], ["Si", 0.6667, 0.1667, 0.1521], ["Si", 0.8333, 0.5, 0.1521], ["Si", 0.0, 0.8333, 0.1521], ["Si", 0.0, 0.3333, 0.1521], ["C", 1.0, 0.5, 0.1647], ["C", 0.1667, 0.8333, 0.1647], ["C", 0.0, 0.0, 0.1647], ["C", 0.1667, 0.3333, 0.1647], ["C", 0.3333, 0.6667, 0.1647], ["C", 0.3333, 0.1667, 0.1647], ["C", 0.5, 0.5, 0.1647], ["C", 0.6667, 0.8333, 0.1647], ["C", 0.5, 1.0, 0.1647], ["C", 0.6667, 0.3333, 0.1647], ["C", 0.8333, 0.6667, 0.1647], ["C", 0.8333, 0.1667, 0.1647], ["Si", 1.0, 0.5, 0.2028], ["Si", 0.1667, 0.8333, 0.2028], ["Si", 0.0, 0.0, 0.2028], ["Si", 0.1667, 0.3333, 0.2028], ["Si", 0.3333, 0.6667, 0.2028], ["Si", 0.3333, 0.1667, 0.2028], ["Si", 0.5, 0.5, 0.2028], ["Si", 0.6667, 0.8333, 0.2028], ["Si", 0.5, 1.0, 0.2028], ["Si", 0.6667, 0.3333, 0.2028], ["Si", 0.8333, 0.6667, 0.2028], ["Si", 0.8333, 0.1667, 0.2028], ["C", 0.1667, 0.6667, 0.2155], ["C", 0.3333, 0.0, 0.2155], ["C", 0.1667, 0.1667, 0.2155], ["C", 0.3333, 0.5, 0.2155], ["C", 0.5, 0.8333, 0.2155], ["C", 0.5, 0.3333, 0.2155], ["C", 0.6667, 0.6667, 0.2155], ["C", 0.8333, 0.0, 0.2155], ["C", 0.6667, 0.1667, 0.2155], ["C", 0.8333, 0.5, 0.2155], ["C", 0.0, 0.8333, 0.2155], ["C", 0.0, 0.3333, 0.2155], ["H", 0.1667, 0.6667, 0.2371], ["H", 0.3333, 0.0, 0.2371], ["H", 0.1667, 0.1667, 0.2371], ["H", 0.3333, 0.5, 0.2371], ["H", 0.5, 0.8333, 0.2371], ["H", 0.5, 0.3333, 0.2371], ["H", 0.6667, 0.6667, 0.2371], ["H", 0.8333, 0.0, 0.2371], ["H", 0.6667, 0.1667, 0.2371], ["H", 0.8333, 0.5, 0.2371], ["H", 0.0, 0.8333, 0.2371], ["H", 0.0, 0.3333, 0.2371], ["O", 0.9723, 0.7928, 0.8881], ["Al", 0.8465, 0.4492, 0.6855], ["O", 0.1025, 0.7037, 0.7699], ["Al", 0.8337, 0.8044, 0.8704], ["O", 0.0736, 0.2366, 0.6997], ["O", 0.0054, 0.5911, 0.67], ["Sr", 0.1174, 0.6836, 0.72], ["O", 0.3008, 0.6747, 0.6861], ["O", 0.9696, 0.1366, 0.6426], ["O", 0.2048, 0.764, 0.8653], ["O", 0.1415, 0.426, 0.6537], ["O", 0.3233, 0.6688, 0.966], ["O", 0.3343, 0.5974, 0.7804], ["O", 0.1772, 0.8349, 0.9679], ["Al", 0.0815, 0.3285, 0.8184], ["O", 0.0015, 0.0275, 0.9665], ["O", 0.2765, 0.4281, 0.8257], ["Sr", 0.6077, 0.4245, 0.6268], ["O", 0.655, 0.8186, 0.582], ["Al", 0.0203, 0.8015, 0.7843], ["O", 0.493, 0.4924, 0.9673], ["O", 0.4148, 0.3035, 0.8596], ["O", 0.0527, 0.8272, 0.8181], ["O", 0.6595, 0.8375, 0.968], ["O", 0.8125, 0.1502, 0.967], ["Sr", 0.3574, 0.9214, 0.6679], ["Al", 0.6705, 0.1459, 0.6634], ["O", 0.8521, 0.4606, 0.7207], ["O", 0.2357, 0.7107, 0.6315], ["Sr", 0.8106, 0.9071, 0.8111], ["O", 0.8144, 0.1358, 0.5845], ["O", 0.6568, 0.6762, 0.6287], ["Al", 0.665, 0.6737, 0.5943], ["Sr", 0.9088, 0.2594, 0.7333], ["O", 0.9099, 0.1202, 0.9014], ["O", 0.3652, 0.9975, 0.6236], ["Sr", 0.4541, 0.8258, 0.8613], ["O", 0.2936, 0.1768, 0.8097], ["O", 0.5808, 0.3247, 0.905], ["Al", 0.1695, 0.6003, 0.6605], ["O", 0.2627, 0.9383, 0.7122], ["O", 0.3696, 0.1724, 0.586], ["O", 0.6214, 0.964, 0.6648], ["O", 0.6742, 0.0391, 0.7319], ["Sr", 0.7485, 0.9573, 0.6221], ["O", 0.9873, 0.9754, 0.5872], ["Sr", 0.0081, 0.589, 0.834], ["Al", 0.3853, 0.3394, 0.8271], ["Al", 0.7286, 0.9793, 0.8986], ["O", 0.6917, 0.4455, 0.6736], ["O", 0.9976, 0.5219, 0.5856], ["Al", 0.6576, 0.9909, 0.9566], ["O", 0.1939, 0.3425, 0.9676], ["O", 0.5077, 0.9919, 0.9699], ["O", 0.9237, 0.5101, 0.8845], ["O", 0.9819, 0.2908, 0.8479], ["O", 0.0815, 0.9766, 0.768], ["O", 0.7565, 0.6996, 0.8418], ["Al", 0.0073, 0.2546, 0.6688], ["Sr", 0.336, 0.5352, 0.615], ["Sr", 0.9289, 0.3216, 0.6127], ["O", 0.6586, 0.3177, 0.9658], ["Sr", 0.5207, 0.6643, 0.9335], ["Al", 0.7185, 0.5794, 0.8149], ["O", 0.7031, 0.0513, 0.8676], ["Sr", 0.996, 0.7036, 0.6145], ["Sr", 0.4903, 0.0962, 0.7328], ["O", 0.1668, 0.3353, 0.588], ["O", 0.4644, 0.5713, 0.732], ["Sr", 0.6497, 0.5062, 0.7444], ["O", 0.8093, 0.6519, 0.5837], ["O", 0.5438, 0.1556, 0.6845], ["Al", 0.153, 0.5723, 0.7751], ["Al", 0.164, 0.1491, 0.7852], ["O", 0.2829, 0.0979, 0.9023], ["Sr", 0.7066, 0.3184, 0.8646], ["Al", 0.5136, 0.1358, 0.6029], ["Al", 0.1702, 0.6792, 0.9544], ["O", 0.5244, 0.4965, 0.8075], ["O", 0.5085, 0.5091, 0.5847], ["Al", 0.4222, 0.5918, 0.8099], ["O", 0.6068, 0.9646, 0.9229], ["O", 0.0166, 0.511, 0.9654], ["Al", 0.4035, 0.2834, 0.895], ["O", 0.7527, 0.4436, 0.823], ["O", 0.5228, 0.762, 0.8227], ["Sr", 0.1801, 0.1042, 0.723], ["O", 0.8514, 0.2831, 0.675], ["O", 0.0551, 0.4535, 0.8002], ["O", 0.3554, 0.3834, 0.9187], ["O", 0.024, 0.166, 0.8004], ["Sr", 0.1786, 0.9936, 0.8542], ["O", 0.8145, 0.6879, 0.7843], ["O", 0.926, 0.9855, 0.8554], ["Sr", 0.5757, 0.8285, 0.7066], ["Al", 0.3103, 0.4777, 0.7529], ["Sr", 0.3231, 0.4442, 0.6911], ["Al", 0.3427, 0.3389, 0.9529], ["Sr", 0.4697, 0.1159, 0.9346], ["O", 0.6511, 0.3067, 0.5854], ["Al", 0.3241, 0.8418, 0.6023], ["O", 0.1538, 0.4927, 0.7431], ["O", 0.402, 0.3182, 0.6587], ["Sr", 0.1728, 0.1391, 0.6155], ["Sr", 0.0695, 0.9231, 0.9332], ["Sr", 0.7942, 0.4952, 0.933], ["O", 0.1414, 0.701, 0.9213], ["Al", 0.516, 0.3046, 0.6831], ["O", 0.4932, 0.9851, 0.5834], ["O", 0.34, 0.6992, 0.5841], ["O", 0.6519, 0.2003, 0.6307], ["O", 0.457, 0.3045, 0.7161], ["Al", 0.9031, 0.1321, 0.8654], ["O", 0.178, 0.8364, 0.5839], ["O", 0.3331, 0.1806, 0.9665], ["O", 0.2461, 0.2912, 0.7598], ["Al", 0.0654, 0.6876, 0.8898], ["O", 0.8413, 0.6793, 0.9645], ["O", 0.6992, 0.8032, 0.8931], ["Sr", 0.0101, 0.2909, 0.9371]]}, "definitions": "The barrier for holes is the channel's valence edge less the insulator's, and that for electrons is the insulator's conduction edge less the channel's. By our own rule, the glass's valence edge passes over one filled level for every 20 anions, which in oxides usually puts it 0.2 to 0.7 eV under the highest, and with nitrogen can put it further. Its conduction edge passes over up to as many empty levels that are spread over fewer than ten atoms.", "run_times": ["r²SCAN and HSE06 on the channel's crystal (8 atoms): 8 s on 16 vCPUs (Intel Xeon).", "melt, quench and vibrations of the glass with PET-MAD, 6 runs (108 atoms): 1,453 to 2,055 s each on 4 vCPUs (AMD EPYC).", "r²SCAN relaxation of the glass in the DFT code, 6 runs (108 atoms): 130 to 742 s each on 16 vCPUs (AMD EPYC).", "levels of the glass in the DFT code, once with HSE06 and twice with dielectric-dependent PBE0, 6 runs (108 atoms): 203 to 327 s each on 16 vCPUs (AMD EPYC).", "melt and quench of the insulator on the channel with PET-MAD, 10 runs (288 atoms): 897 to 3,015 s each on 16 vCPUs (AMD EPYC, Intel Xeon).", "r²SCAN relaxation of the stack in the DFT code, 10 runs (384 atoms): 194 to 441 s each on 16 vCPUs (AMD EPYC, Intel Xeon)."]}